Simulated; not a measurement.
{"formula": "LaMn2AsN2", "space_group": "P2_1/m", "property": "band gap", "method": {"name": "HSE06, without phonons or spin–orbit coupling", "program": "dft", "known_error": "In our tests HSE06 left no gap in two magnets that are measured to have one of about 1 eV or more."}, "notes": ["The calculation keeps the crystal's symmetry, so it could miss a gap that needs orbitals or charges to order, or atoms to pair.", "The remaining notes are on the crystal's structure and ground state.", "r²SCAN can give a metal moments that are too large, or that the real one lacks, and can choose the wrong order."], "caution": "The crystal's structure or ground state is in some doubt; see the notes after the results.", "values": {"band_gap_eV": 0.0}, "structure": {"cell": {"a": 5.949, "b": 4.765, "c": 7.038, "beta": 109.92}, "sites": [["La", "2e", 0.1881, 0.25, 0.3637], ["Mn", "4f", 0.3761, 0.4999, 0.8184], ["As", "2e", 0.747, 0.25, 0.9343], ["N", "2e", 0.1418, 0.25, 0.6946], ["N", "2e", 0.597, 0.25, 0.3673]], "relaxed_in": "r²SCAN", "starting_structure": "a calculated one from the Alexandria database"}, "ground_state": {"method": "r²SCAN", "program": "dft", "energy_above_hull_meV_per_atom": 282, "band_gap_eV": 0.0, "magnetic_order": "antiferromagnetic", "kind_of_order_is_decided_in_this_method": false}, "notes_on_the_results": {"notes": ["The bands touch, cross or nearly do, so any gap is under 0.05 eV.", "The band edges aren't followed once the gap has closed, so how far the bands overlap or have crossed is unknown.", "The remaining notes are on the crystal's structure and ground state.", "The magnetic order is undecided, since the lowest states are too close to rank with confidence.", "Against the structure on which the magnetic orders were first compared, the lowest one's relaxation shifts atoms by up to 0.06 Å.", "The ground state's bands, in r²SCAN, touch or overlap only slightly, and that functional can close a real gap."]}, "run_times": {"this_property": ["HSE06 single point with band energies (24 atoms, 50 k-points, bands at 15 k-points, spin-polarised): 26 min on 32 vCPUs (AMD EPYC).", "PBEsol+U single point, 2 runs (24 atoms, 9 k-points, spin-polarised): 12 to 15 s each on 4 vCPUs (AMD EPYC).", "PBEsol+U search for the lowest filling of the orbitals (24 atoms, 9 k-points, spin-polarised, light settings): 3.0 min on 4 vCPUs (AMD EPYC).", "HSE06 single point, with its SCF unconverged, 2 runs (24 atoms, 50 k-points, spin-polarised): 4.2 to 6.9 min each on 32 vCPUs (AMD EPYC).", "Together these used 20 vCPU-hours."]}}